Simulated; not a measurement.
{"formula": "Zr2Br3Cl3", "space_group": "Pm", "property": "effective masses", "method": {"name": "r²SCAN+rVV10 without spin–orbit coupling or phonons, as the bare bands' conductivity masses, averaged over each edge's carriers at 300 K", "program": "The DFT code and BoltzTraP2 26.3.1"}, "notes": ["A carrier's mass is the harmonic mean over directions.", "The distance to the next band is the least at one k-point, among the states within 0.1 eV of the edge.", "Values are capped at 50 mₑ. A heavier mass is only rough, and the interpolation's noise can make it far too light.", "Coordinates of k are in the reciprocal axes of the conventional cell."], "caution": "Some of these results are doubtful; see the notes after them.", "values": {"electron_mass_mₑ": 2.0, "electron_masses_by_direction_mₑ": {"at 15° from the normal to the ab plane": 1.1, "at 15° from a": 2.5, "along b": 4.1}, "electron_density_of_states_mass_mₑ": 2.4, "effective_density_of_conduction_states_at_300_K_per_cm3": 9.1e+19, "conduction_bottom_at": "zone-boundary point k = (0, 0, 0.5)", "distance_to_the_next_conduction_band_eV": 0.18, "hole_mass_mₑ": 0.26, "hole_masses_by_direction_mₑ": {"along b": 0.086, "at 8° from [101]": 37, "at 9° from [10−1]": "over 50"}, "hole_density_of_states_mass_mₑ": 2.8, "effective_density_of_valence_states_at_300_K_per_cm3": 1.2e+20, "valence_top_at": "zone-boundary point k = (0, 0.5, 0.5)", "distance_to_the_next_valence_band_eV": "over 3"}, "structure": {"cell": {"a": 6.455, "b": 6.149, "c": 6.59, "beta": 118.59}, "sites": [["Zr", "2c", 0, 0.2614, 0], ["Br", "1a", 0.0131, 0, 0.6757], ["Br", "1a", 0.3319, 0, 0.3251], ["Br", "1b", 0.6597, 0.5, 0.6693], ["Cl", "1a", 0.6944, 0, 0.0087], ["Cl", "1b", 0.3202, 0.5, 0.0026], ["Cl", "1b", 0.9904, 0.5, 0.3094]], "relaxed_in": "r²SCAN+rVV10", "starting_structure": "a calculated one from the Open Quantum Materials Database"}, "ground_state": {"method": "r²SCAN+rVV10", "program": "dft", "energy_above_hull_meV_per_atom": 9, "magnetic_order": "none"}, "notes_on_the_results": {"notes": ["Holes, whose edge lies at the zone-boundary point k = (0, 0.5, 0.5): 0.086 mₑ along b, 36.8 at 8° from [101] and 63 at 9° from [10−1], with a harmonic mean of 0.26. Their density-of-states mass, with all bands and valleys, is 2.81 mₑ. At the edge's own wavevector, the next band lies 3.44 eV lower. Among the states within 0.1 eV of the edge, that vertical distance falls to about 3.32 eV.", "The gap of these bands, 0.33 eV, is well under HSE06's with spin–orbit coupling, 0.93, so a light band's mass is probably too light.", "The remaining notes are on the crystal's structure and ground state.", "In r²SCAN+rVV10, a gap as narrow as this crystal's is often half the real one, or less."], "on_the_method": {"known_error": "These bands' gap is far from HSE06's, which our tests don't cover, and a light band's mass can then be off by a factor of two or more."}}, "run_times": {"this_property": ["r²SCAN+rVV10 single point with band energies, 6 runs (8 atoms, 5×5×5 k-mesh): from 7 s (bands at 54 k-points) to 26 s (bands at 320 k-points) on 16 vCPUs, summing to 83 s.", "BoltzTraP2, band interpolation and Boltzmann transport (8 atoms, 5 bands, 632 irreducible k-points): 28 s on 4 vCPUs (AMD EPYC).", "Together these used 24 vCPU-minutes."]}}